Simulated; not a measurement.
{"formula": "TlCaTeBr", "space_group": "R3m", "property": "orbital make-up of the electronic states", "method": {"name": "r²SCAN+rVV10, with Löwdin's projections of the states", "program": "our DFT code", "known_error": "In our tests on 61 crystals, our DFT code and VASP agreed within 0.05 eV on a centre and 1 point on a share nine times in ten, but another choice of orbitals often changes a share by 10 to 60% of itself, and typically moves a centre by 0.1 eV, or by 0.3 for an early metal's d and 0.7 for a metal's p."}, "notes": ["Our DFT code projects the states on free atoms' orbitals, made orthogonal by Löwdin's method, and our own script averages over energy, so counts and shares are approximate.", "A shell's centre is the mean energy of the middle 80% of its filled states, over all its element's atoms, and its marks are the means around their 10% and 90% points. Its count includes its share of the bonds, so a formally empty shell has one too.", "Energies are from the valence-band top, and states are counted down to −17 eV. A shell may have gaps between its marks, so its centre is a mean and needn't be a level. Weight in a distant band can pull a mark far out, and the centre too.", "The shares of the highest filled and the lowest empty state are means over any states that are degenerate with them. Those within 0.3 eV can differ, since a flatter band nearby can outweigh that state.", "The rest of the states lies in shells that aren't named, such as most elements' outer s, or in no orbital, as between the atoms. Most metals' empty p shells aren't projected on, so their neighbours' counts and shares take in part of that weight.", "The empty d shell of Ca is projected on for the shares, and not for the counts.", "The d shell of Ca is wide enough to take in part of the neighbours' states, so its weight in the filled states can be too high.", "These states are calculated without spin–orbit coupling, which would split Br 4p, Te 5p and Tl 6p.", "The remaining notes are on the crystal's structure and ground state.", "Without spin–orbit coupling, the gap in r²SCAN+rVV10 of a halide of Tl or Pb is typically about 10% too narrow.", "With spin–orbit coupling a gap in r²SCAN+rVV10 is usually too narrow, so it needn't be nearer the real one than the gap without."], "structure": {"cell": {"a": 4.41, "c": 24.465}, "sites": [["Tl", "3a", 0, 0, 0], ["Ca", "3a", 0, 0, 0.1792], ["Te", "3a", 0, 0, 0.5858], ["Br", "3a", 0, 0, 0.7817]], "relaxed_in": "r²SCAN+rVV10", "starting_structure": "a calculated one from the Alexandria database"}, "values": {"filled_shells": {"Tl 6s": {"electrons_per_atom": 1.9, "centre_eV": -4.52, "lower_mark_eV": -5.7, "upper_mark_eV": -0.8}, "Tl 6p": {"electrons_per_atom": 1.1, "centre_eV": null, "lower_mark_eV": null, "upper_mark_eV": -0.7}, "Te 5s": {"electrons_per_atom": 1.8, "centre_eV": -10.05, "lower_mark_eV": -11.1, "upper_mark_eV": -8.6}, "Te 5p": {"electrons_per_atom": 4.9, "centre_eV": -1.36, "lower_mark_eV": -3.8, "upper_mark_eV": -0.5}, "Br 4p": {"electrons_per_atom": 5.7, "centre_eV": -3.4, "lower_mark_eV": -4.0, "upper_mark_eV": -2.7}}, "shares_within_0.3_eV_of_the_valence_band_top_percent": {"Te 5p": 67, "Tl 6s": 9, "Ca 3d": 8, "Br 4p": 8, "Tl 6p": 6, "the rest": 2}, "shares_within_0.3_eV_of_the_conduction_band_bottom_percent": {"Tl 6p": 66, "Te 5p": 12, "Ca 3d": 6, "Te 5s": 3, "Br 4p": 1, "Tl 6s": 1, "the rest": 10}, "shares_of_the_highest_filled_state_percent": {"Te 5p": 50, "Tl 6s": 19, "Br 4p": 18, "Tl 6p": 5, "Ca 3d": 3, "Te 5s": 1, "the rest": 4}, "shares_of_the_lowest_empty_state_percent": {"Tl 6p": 64, "Te 5p": 16, "Te 5s": 6, "Br 4p": 1, "Ca 3d": 1, "the rest": 13}}, "ground_state": {"method": "r²SCAN+rVV10", "program": "our DFT code", "energy_above_hull_meV_per_atom": 35, "magnetic_order": "none"}, "notes_on_the_results": {"notes": ["Part of Tl 6p lies far down, among the s bands, which pull its lower mark down to −10.5 eV, and can pull its centre too, which comes out at −3.18 eV, so neither is given as a value."]}, "run_times": {"this_property": ["Our DFT code, r²SCAN+rVV10 single point with density of states, 2 runs (4 atoms, 7×7×7 k-mesh, 15×15×15 k-mesh for the density of states): 18 to 22 s each on 16 vCPUs (Intel Xeon).", "Of these, the runs added for the analysis of the shells (methods run: r²SCAN+rVV10) used 4.8 vCPU-minutes.", "Of these, the runs added for the analysis of the band edges (methods run: r²SCAN+rVV10) used 5.9 vCPU-minutes.", "A calculation may also rest on runs that weren't added for it."]}}